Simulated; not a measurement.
{"fragment": "Ru(CO)3", "formula": "RuC3O3", "face": "Ru(10-15)", "about": "Part of a network of reactions for the thermal atomic layer deposition of Ru on itself. The slab was cut from the crystal at rev-vdW-DF2's lattice (a = 2.711, c = 4.276 Å), and is 7.2 Å thick, with its lowest 50% of atoms held. It has narrow (0001) terraces, between steps of both close-packed sorts. In rev-vdW-DF2's tests of this slab with Cl, CO and an adatom, a finer k-mesh than the energies' moved an energy of adsorption by up to 0.01 eV (0.6%), a wider cell (where the site was the same) by 0.01 eV (0.6%), and more held layers by 0.13 eV (7.0%), where the percentages are of those energies' mean size.", "method": "Plane-wave PAW DFT. rev-vdW-DF2 made the structures and vibrations, from starts that learned potentials proposed, and r²SCAN+rVV10, optB88-vdW and RPBE are single points on those structures. optB88-vdW is close kin to rev-vdW-DF2, so their agreement shows little, and RPBE has no dispersion, so it binds large fragments too weakly. A star marks what is adsorbed. Each fragment is alone in its cell on a clean face, where a film that grows is crowded and rough. Energies are electronic, with no zero-point energy unless they say so. The slab is Ru80, with its lowest 40 atoms held, in a cell of 1.35 nm² by 22.5 Å, with a dipole correction. Its k-mesh is 2×2 shifted for structures and 3×3 for energies, which are extrapolated from a Gaussian smearing of 0.2 eV. Each energy had a search for lower electronic states. rev-vdW-DF2's also tested for a magnet, and the other methods have spin only where it found one. Free molecules and solids were relaxed in rev-vdW-DF2 too, in cells and meshes of their own, and each method has one cutoff for them and the slab. Atoms count as bonded within 1.22 times the sum of their covalent radii plus 0.1 Å, and hollows of different stacking aren't told apart. Wavenumbers are with the slab held still, so by the reduced mass the stretch of a bond to one of its atoms is too low, by up to about half where that atom is much the lighter.", "search": "The learned potential PET-MAD relaxed 112 starts, which were made by docking it at random sites. It then tried 96 changes to the lowest. Another learned potential relaxed 144 more starts. DFT relaxed 5 of the proposed structures.", "known_errors": ["Against 9 binding energies of H, O and small molecules on Ru, Rh and Ir, derived from measurements, the mean absolute error was 0.33 eV (29% of the mean size) in rev-vdW-DF2, 0.49 (43%) in r²SCAN+rVV10, 0.33 (29%) in optB88-vdW and 0.29 (25%) in RPBE. In rev-vdW-DF2, all of them were too strong. RPBE's error is mostly that of NH₃ and two alkanes, which it binds too weakly or not at all. In rev-vdW-DF2, 7 differences between them of over 0.2 eV (0.61 on average) were 25% off, and 100% had the right sign. So rev-vdW-DF2 missed our pass mark (0.2 eV and 25%, with differences under 50% off and 85% right in sign). Trends between faces are barely tested. No measured case had a halogen, a precursor or a large ligand, or was on Mo or a compound.", "In all 26 whole reactions that were checked against tabulated enthalpies (of metal halides, carbonyls and RuO₄), all four methods put the way from the gaseous precursor to the film too far uphill, by a mean 1.6 to 1.9 eV a molecule (47% to 57% of the mean size). Their spread doesn't show this error, and how it's shared among the steps is unknown.", "A random 75 early fragments were searched again, about three times as hard and from another seed. In rev-vdW-DF2 that found a state over 0.1 eV lower (3% of a mean formation energy) in 6 of them, by at most 0.8 eV. The larger ones among them had had about 50 to 65 starts on PET-MAD, where later ones have 112."], "first_starts_that_became_something_else_on_PET-MAD": {"Ru(CO)2* + CO*": 13}, "formation_energy_eV": {"reaction": "Ru(solid) + 3 CH4(g) + 3 H2O(g) → Ru(CO)3* + 9 H2(g)", "rev-vdW-DF2": 2.78, "r²SCAN+rVV10": 3.14, "optB88-vdW": 2.56, "RPBE": 4.07, "range": "1.51 eV, 48% of their mean size (0.58 eV without RPBE)", "signs": "agree"}, "in_rev-vdW-DF2": {"bonded": "Ru to 5 Ru; C to 1 Ru (×2); O to 1 Ru", "bonds_to_the_slab_Å": {"Ru1–Ru(s)": [2.7, 2.72, 2.8, 2.81, 2.92], "C2–Ru(s)": [2.07], "C6–Ru(s)": [2.07], "O7–Ru(s)": [2.38]}, "own_bonds_Å": {"Ru1–C2": 1.95, "C2–O3": 1.21, "Ru1–C4": 1.9, "C4–O5": 1.16, "Ru1–C6": 1.99, "C6–O7": 1.22}, "bader_charge_e": -0.73, "bader_charges_e": {"Ru1": 0.48, "C2": 0.62, "O3": -1.1, "C4": 0.89, "O5": -1.11, "C6": 0.59, "O7": -1.11}, "work_function_eV": {"clean": 4.87, "with_it": 5.34}, "d_band_centre_of_the_bonded_atoms_when_clean_eV": -1.43, "largest_move_of_a_slab_atom_Å": 0.08, "wavenumbers_cm-1": "38 49 70 89 101 125 144 185 210 338 360 380 403 410 430 469 476 539 1545 1577 1968", "poses_and_their_eV_above_it_on_the_structures_mesh": [["Ru to 5 Ru; C to 1 Ru (×2); O to 1 Ru", 0.0], ["Ru to 5 Ru; C to 1 Ru (×2)", 0.03]], "structure_Å": "Ru1 0.00 0.00 0.87; C2 1.06 -1.59 1.24; O3 1.28 -2.69 1.71; C4 0.22 0.94 2.51; O5 0.35 1.49 3.52; C6 -1.84 -0.65 1.23; O7 -2.70 -1.20 1.90; Ru(s) -0.13 1.53 -1.48; Ru(s) 0.17 -1.21 -1.56; Ru(s) -2.18 -0.02 -0.72; Ru(s) 2.09 1.77 -0.12; Ru(s) 2.45 -0.91 -0.13; Ru(s) -4.14 -1.64 0.06"}, "run_times": ["a search for a fragment's poses with the learned potential PET-MAD (87 atoms): 763 s on 16 vCPUs (AMD EPYC).", "relaxations with a learned potential, and not DFT (87 atoms): 34 s on one shared H100.", "rev-vdW-DF2 relaxation of a slab, 6 runs (80 to 87 atoms): 45 to 949 s each on 16 vCPUs (AMD EPYC, Intel Xeon).", "rev-vdW-DF2 single point on a slab, with a search for lower electronic states, 4 runs (80 to 87 atoms): 29 to 1,482 s each on 16 vCPUs (AMD EPYC, Intel Xeon).", "r²SCAN+rVV10 single point on a slab, with a search for lower electronic states, 2 runs (80 to 87 atoms): 156 to 166 s each on 16 vCPUs (AMD EPYC).", "optB88-vdW single point on a slab, with a search for lower electronic states, 2 runs (80 to 87 atoms): 54 to 64 s each on 16 vCPUs (AMD EPYC).", "RPBE single point on a slab, with a search for lower electronic states, 2 runs (80 to 87 atoms): 37 to 56 s each on 16 vCPUs (AMD EPYC).", "rev-vdW-DF2 force constants of an adsorbate by finite differences in the DFT code, 2 runs (87 atoms): 389 to 457 s each on 16 vCPUs (AMD EPYC)."]}